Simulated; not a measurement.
{"formula": "BaHoFe4O7", "space_group": "P1", "property": "refractive index and optical absorption", "method": {"name": "r²SCAN+U by independent particles, moved to HSE06's gap, without excitons, local fields, phonons or spin–orbit coupling", "program": "our DFT code", "known_error": "We have no test on magnets or with 4f electrons held in the core, and in our tests on 54 other crystals with direct gaps over 1.2 eV, it missed the refractive index measured below the gap by 3% on average."}, "notes": ["In a magnet one shift for all transitions is crude, and those within an ion's own shell, which colour many such crystals, are missing. The 4f electrons of Ho are held in the core, so every transition from or to them is missing, and the real crystal can absorb light below these onsets.", "The onsets share the error of HSE06's gap. In our tests on 44 magnetic insulators of 3d metals, HSE06 missed the measured gap, mostly an edge of absorption, by 0.7 eV on average, and was usually too wide.", "Coordinates of k are in the reciprocal axes of the conventional cell.", "The remaining notes are on the crystal's structure and ground state.", "Ho is calculated as trivalent, with its 4f electrons held in the core, so their moment and levels are left out. Its PAW file is pslibrary's, regenerated with an added f projector that was set by agreement with VASP.", "In our tests on oxides, the gap in r²SCAN with a U missed measured ones by 0.5 eV on average, and was about as often too wide as too narrow.", "r²SCAN+U can choose the wrong magnetic order, or give one to a crystal that really has none.", "With a U, an order of the d orbitals can distort a crystal far more than it really does."], "caution": "The crystal's structure or ground state is in some doubt; see the notes after the results.", "values": {"refractive_index_at_long_wavelengths": 2.07, "electronic_permittivity": 4.29, "refractive_index_at_589_nm": 2.28, "refractive_index_at_589_nm_by_polarisation": {"at 32° from c": 2.14, "at 52° from b": 2.15, "along a": 2.53}, "birefringence_at_long_wavelengths": 0.092, "birefringence_at_589_nm": 0.393, "abbe_number": null, "onset_of_direct_absorption_at_1_per_μm_eV": 2.22, "onset_above_band_gap_eV": 0.29, "onset_of_direct_absorption_at_10_per_μm_eV": 2.3, "direct_absorption_at_589_nm_per_μm": 0, "efficiency_of_an_ideal_solar_cell_0.5_μm_thick_by_direct_absorption_percent": 14.0}, "structure": {"cell": {"a": 6.155, "b": 6.308, "c": 6.315, "alpha": 118.41, "beta": 118.27, "gamma": 91.66}, "sites": [["Ba", "1a", 0, 0, 0], ["Ho", "1a", 0.7381, 0.2415, 0.5003], ["Fe", "1a", 0.3498, 0.6381, 0.7592], ["Fe", "1a", 0.3797, 0.6104, 0.3001], ["Fe", "1a", 0.3857, 0.1307, 0.7508], ["Fe", "1a", 0.8723, 0.6403, 0.2528], ["O", "1a", 0.4196, 0.4151, 0.4699], ["O", "1a", 0.4662, 0.011, 0.0197], ["O", "1a", 0.4977, 0.5099, 0.0188], ["O", "1a", 0.5569, 0.9714, 0.5512], ["O", "1a", 0.959, 0.5595, 0.5286], ["O", "1a", 0.982, 0.4746, 0.9975], ["O", "1a", 0.9972, 0.999, 0.4343]], "relaxed_in": "r²SCAN+U (U = 2.5 eV on Fe)", "starting_structure": "a calculated one from the Materials Project"}, "ground_state": {"method": "r²SCAN+U", "program": "our DFT code", "energy_above_hull_meV_per_atom": 47, "magnetic_order_without_4f_moments": "ferrimagnetic", "kind_of_order_is_decided_in_this_method": false}, "notes_on_the_results": {"notes": ["Every transition is moved up by 0.53 eV, which makes the least direct gap 2.22 eV, as in HSE06. The band gap in HSE06 is 1.93 eV, and without a phonon or the flip of a spin nothing is absorbed between the two.", "The transition across r²SCAN+U's least direct gap, at a point near k = (0.11, 0, −0.11), is weak: its Kane energy 2|p|²/m is 0.05 eV, as a mean over polarisations. The first transition at that point whose mean Kane energy is 1 eV or more lies 1.92 eV higher. But absorption is strong just above that gap, so the transition across the least direct gap doesn't describe the edge.", "The polarisations' onsets lie close together: their spread, from where one reaches 1 per μm to where all do, is 0.04 eV.", "Up to 9 eV, the mean ε₂, smoothed by 0.1 eV, has peaks of 1.4 at 2.5 eV and 4.2 at 8.6 eV.", "The mean index doesn't rise from 656 nm to 486, where it is 2.19 and 1.95, so it has no Abbe number.", "Sunlight (AM1.5G) offers 16.3 mA/cm² above the band gap of 1.93 eV, of which a film 500 nm thick on a mirror, with no reflection at its front, absorbs 9.4 by direct transitions. With only the radiative loss of a perfect absorber with that gap, a film's efficiency would be 14.0%.", "The remaining notes are on the crystal's structure and ground state.", "The crystal's relaxation began in space group I-4 with 13 atoms in the primitive cell, and didn't keep that symmetry.", "Another structure of this formula, one from the Materials Project in space group P2_1, lies 6 meV per atom below the crystal.", "The lowest calculated mixture of competing phases rests on the fitted energy of Fe, with which that metal's compounds are usually off by 0.1 eV for each of its atoms, and seldom by over 0.3. Alloys and other metal-rich compounds of Fe are left out in r²SCAN+U, and one of them might lower the mixture.", "The magnetic order is undecided, since the lowest states are too close to rank with confidence."]}, "run_times": {"this_property": ["Our DFT code, HSE06 single point with band energies (13 atoms, 48 k-points, bands at 6 k-points, spin-polarised): 11 min on 16 vCPUs (AMD EPYC).", "Our DFT code, r²SCAN+U single point with independent-particle optics, 2 runs (13 atoms, 6×6×6 k-mesh, spin-polarised): 2.9 min (1 k-point for the optics, 49 empty bands) and 15 min (70 empty bands, k·p interpolation between the k-points) on 16 vCPUs (AMD EPYC).", "Together these used 7.8 vCPU-hours."]}}